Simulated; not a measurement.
{"formula": "TlCr5S8", "space_group": "C2/m", "property": "magnetic ground state among collinear orders", "method": {"name": "r²SCAN", "program": "dft", "known_error": "On insulators without a U in our tests, it told rightly whether a magnet has a net moment or is an antiferromagnet in 124 of 135, missed measured ordered moments by 0.4 μB on average, and gave an order to 9 of 22 that really have none. Its competing phases and elements may have used one too. Put on one zero, their energies agreed within 0.13 meV per atom in nine of ten, but about one magnetic run in fifty ended in another state."}, "notes": ["The moments are spins alone, and a site's is that within a sphere whose radius is about 0.4 of its atom's shortest bond.", "A label such as Cr1 counts that element's sites, in the structure's order.", "The values with spin–orbit coupling rest on a further run, with no atom moved and the spins started along c. All the others leave it out."], "caution": "Some of these results are doubtful; see the notes after them.", "values": {"magnetic_order": "antiferromagnetic", "kind_of_order_is_decided_in_this_method": true, "net_moment_μB_per_formula_unit": 0.0, "site_moments_μB": {"Cr1": [2.62, -2.62], "Cr2": [2.64, -2.64], "Cr3": [2.73, -2.73], "S3": [0.1, -0.1]}, "with_spin_orbit": {"sizes_of_spin_moments_μB": {"Cr": {"from": 2.62, "to": 2.72}}}, "without_it_on_the_same_k_points": {"sizes_of_spin_moments_μB": {"Cr": {"from": 2.62, "to": 2.73}}}, "list_of_orders": [{"order": "spins opposed in all of the Cr2–Cr3 pairs at 3.05 Å, none of the Cr3–Cr3 pairs at 3.39 Å, none of the Cr1–Cr2 pairs at 3.40 Å, all of the Cr2–Cr2 pairs at 3.65 Å, all of the Cr1–Cr3 pairs at 4.40 Å and all of the Cr2–Cr3 pairs at 4.63 Å", "energy_meV_per_magnetic_atom": -4.7}, {"order": "spins opposed in half of the Cr2–Cr3 pairs at 3.05 Å, none of the Cr3–Cr3 pairs at 3.39 Å, half of the Cr1–Cr2 pairs at 3.40 Å, all of the Cr2–Cr2 pairs at 3.65 Å, none of the Cr1–Cr3 pairs at 4.40 Å and half of the Cr2–Cr3 pairs at 4.63 Å", "energy_meV_per_magnetic_atom": -0.6}, {"order": "the ground state's order (spins opposed in all of the Cr2–Cr3 pairs at 3.05 Å, none of the Cr3–Cr3 pairs at 3.39 Å, all of the Cr1–Cr2 pairs at 3.40 Å, all of the Cr2–Cr2 pairs at 3.65 Å, none of the Cr1–Cr3 pairs at 4.40 Å and all of the Cr2–Cr3 pairs at 4.63 Å)", "energy_meV_per_magnetic_atom": 0.0}, {"order": "parallel spins", "energy_meV_per_magnetic_atom": 0}]}, "structure": {"cell": {"a": 17.769, "b": 3.48, "c": 8.686, "beta": 104.87}, "sites": [["Tl", "2a", 0, 0, 0], ["Cr", "2d", 0, 0.5, 0.5], ["Cr", "4i", 0.1573, 0, 0.4794], ["Cr", "4i", 0.2051, 0, 0.8326], ["S", "4i", 0.0745, 0, 0.6547], ["S", "4i", 0.2615, 0, 0.3448], ["S", "4i", 0.3292, 0, 0.0138], ["S", "4i", 0.4142, 0, 0.6737]], "relaxed_in": "r²SCAN", "starting_structure": "a calculated one from the Materials Project"}, "ground_state": {"method": "r²SCAN", "program": "dft", "energy_above_hull_meV_per_atom": 0}, "notes_on_the_results": {"notes": ["By their coarse meshes of k-points, the list's energies can be several meV off.", "Spins are opposed in all of the Cr2–Cr3 pairs at 2.97 Å and in all of the Cr1–Cr2 pairs at 3.34 Å.", "This is the lowest state found from 31 collinear starts. The list's distances and energies, per Cr, are from rougher runs with fewer k-points, on the structure relaxed from parallel spins. With the two compared states relaxed and with the full k-points, this state lies 11.5 meV per Cr below parallel spins. The order that is lowest in the list ends 0.7 meV per Cr above this one. The list leaves out further states, from +0.3 up.", "This order ends lower than in the list, after a relaxation that strains the crystal by up to 1.4% and shifts atoms by up to 0.09 Å.", "Without a U, the gap in r²SCAN of a compound with moments on an open d shell can be several times too narrow."]}}